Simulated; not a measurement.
{"property": "binding energies and charge levels of a defect pair", "host": "Hf₀.₅Zr₀.₅O₂ in hafnia's polar orthorhombic form, with Hf and Zr in alternate (001) planes", "formula": "HfZrO4", "space_group": "Pc", "defect": "Mg on a site of Hf next to Sr on a site of Hf", "symbol": "Mg_Hf–Sr_Hf", "method": "The defects' values and the gaps are calculated by DFT, and not measured. The main ones are the hybrid HSE06's, with PBE0's and r²SCAN's beside them where those were obtained. The program is the DFT code, a plane-wave PAW code, at 420 eV, with one mean-value k-point in each supercell. In every functional the cell is held at r²SCAN's lattice, and the host's sites and the distances between them are r²SCAN's. At each charge r²SCAN relaxed many starts in the small cell (sites, bonds made or broken, spins and random moves), and the best of those in the main cell. HSE06 then relaxed the best few at the charges that might be stable, with further starts where a carrier might settle on one atom. PBE0, whose gap is wider, relaxed HSE06's lowest states again. Charged cells have Kumagai and Oba's correction (Phys. Rev. B 89, 195205), by our own code, with the static permittivity. Band edges are the perfect crystal's in the same functional, a hybrid's from a coarse mesh plus r²SCAN's change to a fine one, and they aren't shifted to the measured gap. As a check of the size, r²SCAN's lowest structures were relaxed again in the large cell. There is no spin–orbit coupling, dispersion term or vibrational energy. Each run's spin is collinear and fixed. Open shells with no net spin were tried only on dangling bonds in a covalent crystal, or where some moments had turned over by themselves. Holes on separate anions were mostly tried only with parallel spins, so their net spin is undecided.", "known_error": "Against 60 measured levels of pairs, most of them in Si and none a deep one in an oxide, this method's HSE06 missed by 0.09 eV on average and by at most 0.42, so close levels or spins may be in the wrong order, and 14 of the 60 came out metastable or at or beyond a band's edge. Against 18 measured binding energies HSE06 missed by 0.21 eV on average and by at most 0.74, nearly always binding too strongly. Other functionals' values weren't checked against measurements. Levels in wide-gap oxides and nitrides are probably less sure, since they move with the share of exact exchange. The large cell moved about 95% of r²SCAN's levels and bindings by 0.09 eV or less, though it tends to move a layered host's further. Searching 61 defects again, with three times the random moves, found a lower state in HSE06 for 5 of them, by 0.2 to 0.5 eV, and at 7 of 183 stable charges.", "definitions": "The two parts are nearest neighbours of their kinds of site, and an interstitial lies beside its partner or on an atom beside it. A binding energy is the separate parts' energy less the pair's, so it's positive where they attract. At a fixed charge the parts share it in the cheapest way that their counted states allow, which may leave a hole (h⁺) or an electron (e⁻) to the crystal. At a given Fermi level each has its own stable charge, and electrons come and go at that level. A neutral defect is the lowest of its neutral state and its charged ones with their carriers given to the crystal, at the band's edge or self-trapped. Each charge has the lowest sites, shape and spin that were found for it, so a level may join states on unlike sites. Levels are thermodynamic. Stable charges, structures and unlabelled values are HSE06's. A level at or just beyond an edge is of a localised state, and may lie inside the real gap, above all where HSE06's is too narrow. Another functional's values are for the same charges, from its own valence band, and may lie outside its own gap. They're left out where no such state was obtained in it, or its lowest isn't counted. A state isn't counted if a carrier has over 30% of its weight spread on the far half of the atoms, so shallow, hydrogen-like levels are missing, and such a donor or acceptor shows as charged across the gap. Nor is one in which the host breaks down at an extreme charge, by joining its anions with more holes than the parts bring or by further atoms leaving their sites, though most that have a milder charge's shape do count, as do most pairs with v_O at +2. Such states weren't searched in full. A state's energy is its cell's less the perfect cell's, with its electrons exchanged at the valence band's top and no reservoir for its atoms. Its nearest atoms are in Å from its middle. An atom's moment is the spin in its share of the cell, which can be a neighbour's dangling bond's. A small v is a vacancy.", "notes_with_values_in_HSE06_unless_they_name_another_method": ["At charges of +5 and above the search is much less sure in this polar host. In HSE06, like defects in polar HfO₂ and Hf₀.₅Zr₀.₅O₂ differed there by up to 2 eV.", "Some of these results are doubtful; see the notes after them."], "band_gap_eV": {"HSE06": 5.58, "PBE0": 6.35, "r2SCAN": 4.47}, "binding_energies": {"at_fixed_charge": [{"reaction": "Mg_Hf(+1) + Sr_Hf(+1) → Mg_Hf–Sr_Hf(+2)", "binding_eV": {"HSE06": 1.13, "r2SCAN": 1.16, "r2SCAN_in_the_large_cell": 1.24}}, {"reaction": "Mg_Hf(+1) + Sr_Hf(0) → Mg_Hf–Sr_Hf(+1)", "binding_eV": {"HSE06": 1.35, "r2SCAN": 1.38, "r2SCAN_in_the_large_cell": 1.41}}, {"reaction": "Mg_Hf(0) + Sr_Hf(0) → Mg_Hf–Sr_Hf(0)", "binding_eV": {"HSE06": 1.35, "PBE0": 1.37, "r2SCAN": 1.4, "r2SCAN_in_the_large_cell": 1.37}}, {"reaction": "Mg_Hf(-2) + Sr_Hf(0) → Mg_Hf–Sr_Hf(-2)", "binding_eV": {"HSE06": 1.18, "PBE0": 1.19, "r2SCAN": 1.17, "r2SCAN_in_the_large_cell": 1.12}}, {"reaction": "Mg_Hf(-2) + Sr_Hf(-2) → Mg_Hf–Sr_Hf(-4)", "binding_eV": {"HSE06": -0.46, "PBE0": -0.46, "r2SCAN": -0.44, "r2SCAN_in_the_large_cell": -0.49}}], "by_fermi_level_in_HSE06": [{"fermi_level": "the host's own trapped hole's", "reaction": "Mg_Hf(+1) + Sr_Hf(+2) + e⁻ → Mg_Hf–Sr_Hf(+2)", "doubt": "Undecided, since in HSE06 it would move by -1.2 eV with the rearranged states that aren't counted.", "binding_eV": {"HSE06": 0.88}}, {"fermi_level": "mid-gap", "reaction": "Mg_Hf(-2) + Sr_Hf(-2) → Mg_Hf–Sr_Hf(-4)", "binding_eV": {"HSE06": -0.46}}, {"fermi_level": "the conduction band's bottom", "reaction": "Mg_Hf(-2) + Sr_Hf(-2) → Mg_Hf–Sr_Hf(-4)", "binding_eV": {"HSE06": -0.46}}], "between_neutral_defects_in_HSE06": {"binding_eV": {"HSE06": 1.35}, "with_their_carriers_in_the_crystal": []}}, "stable_charges_in_HSE06": [2, 1, 0, -2, -4], "charge_transition_levels": [{"transition": "(+2/+1)", "above_valence_band_eV": {"HSE06": 0.48, "PBE0": 0.86, "r2SCAN": -0.17, "r2SCAN_in_the_large_cell": -0.13}, "below_conduction_band_in_HSE06_eV": 5.11}, {"transition": "(+1/0)", "above_valence_band_eV": {"HSE06": 0.79, "PBE0": 1.17, "r2SCAN": 0.1, "r2SCAN_in_the_large_cell": 0.2}, "below_conduction_band_in_HSE06_eV": 4.79}, {"transition": "(0/-2)", "above_valence_band_eV": {"HSE06": 1.13, "PBE0": 1.51, "r2SCAN": 0.32, "r2SCAN_in_the_large_cell": 0.31}, "below_conduction_band_in_HSE06_eV": 4.46}, {"transition": "(-2/-4)", "above_valence_band_eV": {"HSE06": 2.01, "PBE0": 2.39, "r2SCAN": 1.17, "r2SCAN_in_the_large_cell": 1.18}, "below_conduction_band_in_HSE06_eV": 3.58}], "levels_of_metastable_charges_between": [{"transition": "(0/-1)", "above_valence_band_eV": {"HSE06": 1.28, "r2SCAN": 0.33}, "below_conduction_band_in_HSE06_eV": 4.3}, {"transition": "(-1/-2)", "above_valence_band_eV": {"HSE06": 0.97, "r2SCAN": 0.32}, "below_conduction_band_in_HSE06_eV": 4.61}, {"transition": "(-2/-3)", "above_valence_band_eV": {"HSE06": 2.25, "r2SCAN": 1.25}, "below_conduction_band_in_HSE06_eV": 3.33}, {"transition": "(-3/-4)", "above_valence_band_eV": {"HSE06": 1.76, "r2SCAN": 1.09}, "below_conduction_band_in_HSE06_eV": 3.82}], "parts_alone": {"Mg_Hf": {"stable_charges_in_HSE06": [1, 0, -1, -2], "charge_transition_levels": [{"transition": "(+1/0)", "above_valence_band_eV": {"HSE06": 0.79, "r2SCAN": 0.12, "r2SCAN_in_the_large_cell": 0.16}, "below_conduction_band_in_HSE06_eV": 4.79}, {"transition": "(0/-1)", "above_valence_band_eV": {"HSE06": 1.01, "PBE0": 1.39, "r2SCAN": 0.01, "r2SCAN_in_the_large_cell": -0.02}, "below_conduction_band_in_HSE06_eV": 4.57}, {"transition": "(-1/-2)", "above_valence_band_eV": {"HSE06": 1.07, "PBE0": 1.46, "r2SCAN": 0.4, "r2SCAN_in_the_large_cell": 0.38}, "below_conduction_band_in_HSE06_eV": 4.51}]}, "Sr_Hf": {"stable_charges_in_HSE06": [2, 1, 0, -2], "charge_transition_levels": [{"transition": "(+2/+1)", "above_valence_band_eV": {"HSE06": 0.59, "PBE0": 0.97, "r2SCAN": 0.0, "r2SCAN_in_the_large_cell": 0.0}, "below_conduction_band_in_HSE06_eV": 4.99}, {"transition": "(+1/0)", "above_valence_band_eV": {"HSE06": 0.7, "PBE0": 1.08, "r2SCAN": 0.04, "r2SCAN_in_the_large_cell": 0.05}, "below_conduction_band_in_HSE06_eV": 4.89}, {"transition": "(0/-2)", "above_valence_band_eV": {"HSE06": 1.19, "PBE0": 1.57, "r2SCAN": 0.36, "r2SCAN_in_the_large_cell": 0.37}, "below_conduction_band_in_HSE06_eV": 4.4}], "levels_of_metastable_charges_between": [{"transition": "(0/-1)", "above_valence_band_eV": {"HSE06": 1.37, "PBE0": 1.74, "r2SCAN": 0.36, "r2SCAN_in_the_large_cell": 0.36}, "below_conduction_band_in_HSE06_eV": 4.22}, {"transition": "(-1/-2)", "above_valence_band_eV": {"HSE06": 1.01, "PBE0": 1.39, "r2SCAN": 0.37, "r2SCAN_in_the_large_cell": 0.39}, "below_conduction_band_in_HSE06_eV": 4.57}]}}, "states": [{"method": "HSE06", "charge": 2, "stable_for_fermi_levels_eV": [0.0, 0.48], "net_spin_μB": 2, "structure": "One Mg lies 0.32 Å from a 7-fold site of Hf, with 7 O at 2.00 to 2.33 Å. One Sr lies on a 7-fold site of Hf, with 8 O at 2.35 to 2.97 Å. Those two atoms are 3.84 Å apart. Of the host's other atoms, these have drawn together: O–O from 2.72 to 1.46 Å, O–O from 2.54 to 1.45 Å and Hf–O from 3.28 to 2.29 Å. Its largest moments, in μB, are 0.85 on O, 0.55 on O and 0.49 on O.", "energy_eV": {"HSE06": 25985.365}, "of_which_Kumagai_Oba_correction_eV": -0.301, "nearest_atoms": ["Mg 1.35 -1.37 0.00", "Sr -1.35 1.37 0.00", "O 1.33 0.42 -0.88", "O -0.11 -1.99 1.26", "O 2.58 -2.42 1.26", "O 2.47 -2.44 -1.35", "O -0.28 -2.06 -1.38", "O 2.77 0.16 -0.82", "O 1.89 0.05 1.78", "O -2.77 2.73 1.28", "O -0.06 2.97 -1.37", "O -0.03 3.04 1.26", "O -2.95 2.69 -1.36", "O -0.58 0.60 2.36", "O -2.53 -0.84 -0.86", "O -3.15 0.10 1.69", "O 0.47 0.64 4.30"], "next_state_found": {"method": "HSE06", "higher_by_eV": {"HSE06": 0.18}, "net_spin_μB": 2, "structure": "One Mg lies 0.32 Å from a 7-fold site of Hf, with 7 O at 1.99 to 2.32 Å. One Sr lies 0.31 Å from a 7-fold site of Hf, with 8 O at 2.38 to 2.99 Å. Those two atoms are 3.88 Å apart. Of the host's other atoms, these have drawn together: O–O from 2.72 to 1.46 Å, O–O from 2.54 to 1.45 Å and Hf–O from 3.28 to 2.27 Å. Its largest moments, in μB, are 0.87 on O, 0.81 on O and 0.18 on O."}}, {"method": "HSE06", "charge": 1, "stable_for_fermi_levels_eV": [0.48, 0.79], "net_spin_μB": 1, "structure": "One Mg lies 0.33 Å from a 7-fold site of Hf, with 7 O at 1.99 to 2.36 Å. One Sr lies on a 7-fold site of Hf, with 8 O at 2.36 to 2.99 Å. Those two atoms are 3.86 Å apart. Of the host's other atoms, these have drawn together: O–O from 2.72 to 1.46 Å, O–O from 2.54 to 1.45 Å and Hf–O from 3.28 to 2.30 Å. Its largest moments, in μB, are 0.81 on O and 0.12 on O.", "energy_eV": {"HSE06": 25985.84}, "of_which_Kumagai_Oba_correction_eV": -0.23, "nearest_atoms": ["Mg 1.35 -1.38 0.03", "Sr -1.35 1.38 -0.03", "O 1.35 0.41 -0.86", "O -0.07 -2.06 1.26", "O 2.47 -2.45 -1.33", "O 2.60 -2.43 1.28", "O -0.28 -2.07 -1.36", "O 2.79 0.16 -0.82", "O 1.93 0.03 1.83", "O -2.78 2.73 1.29", "O -0.52 0.49 2.05", "O -0.06 2.98 -1.35", "O -2.96 2.70 -1.36", "O -0.03 3.06 1.30", "O -2.54 -0.86 -0.85", "O -3.19 0.09 1.73"], "next_state_found": {"method": "HSE06", "higher_by_eV": {"HSE06": 0.64}, "net_spin_μB": 3, "structure": "One Mg lies 0.33 Å from a 7-fold site of Hf, with 7 O at 2.00 to 2.37 Å. One Sr lies on a 7-fold site of Hf, with 8 O at 2.31 to 2.97 Å. Those two atoms are 3.88 Å apart. Of the host's other atoms, these have drawn together: O–O from 2.72 to 1.46 Å. Its largest moments, in μB, are 0.84 on O, 0.61 on O, 0.58 on O, 0.44 on O and 0.34 on O."}}, {"method": "HSE06", "charge": 0, "stable_for_fermi_levels_eV": [0.79, 1.13], "net_spin_μB": 0, "structure": "One Mg lies 0.31 Å from a 7-fold site of Hf, with 7 O at 1.99 to 2.51 Å. One Sr lies on a 7-fold site of Hf, with 8 O at 2.35 to 2.98 Å. Those two atoms are 3.85 Å apart. Of the host's other atoms, these have drawn together: O–O from 2.72 to 1.46 Å, O–O from 2.54 to 1.45 Å and Hf–O from 3.28 to 2.47 Å.", "energy_eV": {"HSE06": 25986.628}, "of_which_Kumagai_Oba_correction_eV": 0, "nearest_atoms": ["Mg 1.38 -1.34 0.11", "Sr -1.38 1.34 -0.11", "O 1.31 0.35 -0.94", "O -0.13 -2.11 1.17", "O 2.56 -2.56 1.21", "O 2.41 -2.48 -1.39", "O 1.89 -0.13 1.82", "O 2.75 0.10 -0.91", "O -2.82 2.65 1.21", "O -0.73 0.51 2.04", "O -0.10 2.92 -1.44", "O -3.01 2.64 -1.44", "O -0.03 2.95 1.22", "O -0.37 -2.19 -1.48", "O -2.44 -0.81 -0.88"], "next_state_found": {"method": "HSE06", "higher_by_eV": {"HSE06": 0.43}, "net_spin_μB": 2, "structure": "One Mg lies 0.34 Å from a 7-fold site of Hf, with 7 O at 1.99 to 2.39 Å. One Sr lies on a 7-fold site of Hf, with 8 O at 2.32 to 3.04 Å. Those two atoms are 3.90 Å apart. Of the host's other atoms, these have drawn together: O–O from 2.72 to 1.46 Å. Its largest moments, in μB, are 0.81 on O, 0.61 on O and 0.34 on O."}}, {"method": "HSE06", "charge": -1, "stable_for_fermi_levels_eV": null, "net_spin_μB": 1, "structure": "One Mg lies 0.44 Å from a 7-fold site of Hf, with 7 O at 1.92 to 2.32 Å. One Sr lies on a 7-fold site of Hf, with 7 O at 2.32 to 2.49 Å. Those two atoms are 3.95 Å apart. Of the host's other atoms, these have drawn together: O–O from 2.72 to 1.31 Å. Of the host's other atoms, these have drawn apart: Hf–O from 2.14 to 3.09 Å. Its largest moments, in μB, are 0.45 on O and 0.45 on O.", "energy_eV": {"HSE06": 25987.913}, "of_which_Kumagai_Oba_correction_eV": 0.349}, {"method": "HSE06", "charge": -2, "stable_for_fermi_levels_eV": [1.13, 2.01], "net_spin_μB": 0, "structure": "One O lies between the sites, with 1 O at 1.45 Å, 1 Mg at 2.03 Å, 1 Zr at 2.15 Å and 1 Sr at 2.68 Å. One Mg lies 0.48 Å from a 7-fold site of Hf, with 5 O at 1.95 to 2.36 Å. One Sr lies 0.37 Å from a 7-fold site of Hf, with 8 O at 2.33 to 2.88 Å. A 3-fold site of O is empty, 1.01 Å from the O, 2.46 Å from the Mg and 1.71 Å from the Sr.", "energy_eV": {"HSE06": 25988.882}, "of_which_Kumagai_Oba_correction_eV": 0.819, "nearest_atoms": ["O 0.07 -0.83 -0.51", "Mg -1.64 -0.75 0.58", "Sr 1.12 1.49 0.32", "O -0.10 -2.22 -0.92", "O -2.76 -1.95 1.64", "O -2.17 0.87 -0.42", "O -0.68 0.16 2.14", "Zr 1.09 -0.99 -2.40", "O -0.18 2.88 1.65", "O -2.93 -1.98 -0.98", "O 3.15 0.62 -0.56", "O 1.95 0.68 2.43", "O -0.37 2.87 -1.04", "O -0.04 -2.40 1.68", "O 2.50 3.21 -1.02", "O 2.61 3.15 1.64", "O 2.41 -1.95 -1.00", "O -3.37 0.75 2.10", "O -0.72 0.09 -2.98", "Hf 1.37 -3.26 0.38"], "next_state_found": {"method": "HSE06", "higher_by_eV": {"HSE06": 0.08}, "net_spin_μB": 0, "structure": "One Mg lies 0.31 Å from a 7-fold site of Hf, with 7 O at 1.99 to 2.40 Å. One Sr lies on a 7-fold site of Hf, with 8 O at 2.24 to 3.12 Å. Those two atoms are 3.88 Å apart. Of the host's other atoms, these have drawn together: O–O from 2.72 to 1.46 Å."}}, {"method": "HSE06", "charge": -3, "stable_for_fermi_levels_eV": null, "net_spin_μB": 1, "structure": "One Sr lies on a 7-fold site of Hf, with 8 O at 2.33 to 3.04 Å. One Mg lies on a 7-fold site of Hf, with 7 O at 2.02 to 2.57 Å. Those two atoms are 3.60 Å apart. Its largest moments, in μB, are 0.62 on O and 0.35 on O.", "energy_eV": {"HSE06": 25991.136}, "of_which_Kumagai_Oba_correction_eV": 1.479}, {"method": "HSE06", "charge": -4, "stable_for_fermi_levels_eV": [2.01, 5.58], "net_spin_μB": 0, "structure": "One Sr lies on a 7-fold site of Hf, with 8 O at 2.28 to 3.08 Å. One Mg lies on a 7-fold site of Hf, with 6 O at 2.00 to 2.46 Å. Those two atoms are 3.57 Å apart.", "energy_eV": {"HSE06": 25992.896}, "of_which_Kumagai_Oba_correction_eV": 2.24, "nearest_atoms": ["Sr 1.29 1.24 -0.06", "Mg -1.29 -1.24 0.06", "O 0.29 -0.59 -0.99", "O -2.18 0.41 -0.82", "O -2.66 -2.31 1.18", "O -0.65 -0.26 1.81", "O -0.01 -2.73 1.18", "O -0.13 2.50 1.28", "O 3.28 0.26 -0.94", "O 2.00 0.32 2.06", "O -2.86 -2.41 -1.42", "O -0.31 2.51 -1.44", "O 2.59 2.85 -1.43", "O 2.71 2.80 1.27", "O -0.02 -3.03 -1.50"], "next_state_found": {"method": "HSE06", "higher_by_eV": {"HSE06": 0.07}, "net_spin_μB": 0, "structure": "One Sr lies on a 7-fold site of Hf, with 8 O at 2.26 to 3.05 Å. One Mg lies on a 7-fold site of Hf, with 6 O at 1.99 to 2.24 Å. Those two atoms are 3.75 Å apart."}}, {"method": "HSE06", "charge": -5, "stable_for_fermi_levels_eV": null, "net_spin_μB": 1, "structure": "One Sr lies on a 7-fold site of Hf, with 8 O at 2.31 to 2.75 Å. One Mg lies on a 7-fold site of Hf, with 7 O at 2.04 to 2.44 Å. Those two atoms are 3.53 Å apart. Of the host's other atoms, these have drawn together: O–Zr from 3.23 to 2.36 Å. Its largest moments, in μB, are 0.29 on Zr.", "energy_eV": {"HSE06": 25998.826}, "of_which_Kumagai_Oba_correction_eV": 3.015}, {"method": "HSE06", "charge": -6, "stable_for_fermi_levels_eV": null, "net_spin_μB": 0, "structure": "One Sr lies on a 7-fold site of Hf, with 8 O at 2.27 to 3.07 Å. One Mg lies on a 7-fold site of Hf, with 6 O at 1.98 to 2.25 Å. Those two atoms are 3.72 Å apart. Of the host's other atoms, these have drawn together: O–Hf from 3.28 to 2.34 Å.", "energy_eV": {"HSE06": 26004.508}, "of_which_Kumagai_Oba_correction_eV": 3.925}, {"method": "HSE06", "charge": -7, "stable_for_fermi_levels_eV": null, "net_spin_μB": 1, "structure": "One Sr lies on a 7-fold site of Hf, with 8 O at 2.28 to 3.06 Å. One Mg lies on a 7-fold site of Hf, with 7 O at 1.99 to 2.56 Å. Those two atoms are 3.71 Å apart. Of the host's other atoms, these have drawn together: Zr–Zr from 3.76 to 3.03 Å and O–Hf from 3.28 to 2.31 Å. Its largest moments, in μB, are 0.35 on Zr and 0.22 on Zr.", "energy_eV": {"HSE06": 26010.474}, "of_which_Kumagai_Oba_correction_eV": 5.017}, {"method": "HSE06", "charge": -8, "stable_for_fermi_levels_eV": null, "net_spin_μB": 0, "structure": "One Sr lies on a 7-fold site of Hf, with 8 O at 2.30 to 2.53 Å. One Mg lies on a 7-fold site of Hf, with 7 O at 2.00 to 2.43 Å. Those two atoms are 3.52 Å apart. Of the host's other atoms, these have drawn together: O–Zr from 3.23 to 2.26 Å, Zr–Zr from 3.76 to 3.05 Å, O–Zr from 3.45 to 2.65 Å and O–Hf from 3.28 to 2.26 Å. Of the host's other atoms, these have drawn apart: Zr–O from 2.26 to 3.07 Å.", "energy_eV": {"HSE06": 26016.316}, "of_which_Kumagai_Oba_correction_eV": 6.148}], "search": {"charges_tried": [-8, -7, -6, -5, -4, -3, -2, -1, 0, 1, 2], "r2SCAN_relaxations_in_the_small_cell": 623, "r2SCAN_relaxations_in_the_main_cell": 87, "HSE06_relaxations": 79}, "host_crystal": {"lattice": "relaxed in r²SCAN", "primitive_cell_Å": ["0.0000 5.0513 0.0000", "-0.0078 0.0000 5.0786", "5.2656 0.0000 -0.0080"], "atoms_Å": ["Hf 0.1747 1.1744 0.0010", "Zr 5.1052 3.8692 2.5347", "Zr 2.4724 1.1821 2.5387", "Hf 2.8075 3.8769 -0.0031", "O 0.6838 2.1651 1.8207", "O 4.5383 2.8609 4.3656", "O 1.9054 2.1904 4.3696", "O 3.3166 2.8862 1.8166", "O 1.2180 4.8622 3.8199", "O 4.0558 0.1906 1.2611", "O 1.4230 4.8608 1.2651", "O 3.8508 0.1891 3.8159"], "static_permittivity_in_r2SCAN_xx_yy_zz": [20.5, 25.8, 24.5], "supercells": {"small": {"atoms": 96, "nearest_image_Å": 10.5}, "main": {"atoms": 144, "nearest_image_Å": 12.5, "matrix": [[-2, 1, -1], [1, -2, -1], [-1, -2, 1]], "k_point": [0.188, 0.187, -0.25]}, "large": {"atoms": 312, "nearest_image_Å": 16}}}, "notes_on_the_results": {"notes_with_values_in_HSE06_unless_they_name_another_method": ["Mg_Hf–Sr_Hf(+2) has more bonds between the host's anions than at -4, so its further holes may be held by the rearranged host as much as by the defect.", "Mg_Hf–Sr_Hf(+1) has more bonds between the host's anions than at -4, so its further holes may be held by the rearranged host as much as by the defect.", "Mg_Hf–Sr_Hf(-2) has more of the host's atoms off their sites than at -4, so its further carriers may be held by the rearranged host as much as by the defect.", "Mg_Hf–Sr_Hf(+2) has a state in which atoms of the host have joined or left their sites to take the further holes, which isn't counted. It would lie under the less positive charges for a Fermi level below 0.89 eV. The state that is given lies 0.52 eV above it.", "Mg_Hf(+1) has more of the host's atoms off their sites than at -2, so its further carriers may be held by the rearranged host as much as by the defect.", "Mg_Hf(+1) wasn't searched in full, and its shape wasn't carried to further charges or to pairs, so a pair's binding against it may be too weak.", "Mg_Hf(0) has more of the host's atoms off their sites than at -2, so its further carriers may be held by the rearranged host as much as by the defect.", "Mg_Hf(+2) has a state in which atoms of the host have joined or left their sites to take the further holes, which isn't counted. It would lie under the less positive charges for a Fermi level below 1.08 eV.", "Sr_Hf(+2) has more bonds between the host's anions than at -2, so its further holes may be held by the rearranged host as much as by the defect.", "Sr_Hf(+1) has more bonds between the host's anions than at -2, so its further holes may be held by the rearranged host as much as by the defect.", "Sr_Hf(+2) has a state in which atoms of the host have joined or left their sites to take the further holes, which isn't counted. It would lie under the less positive charges for a Fermi level below 0.96 eV. The state that is given lies 0.63 eV above it.", "In HSE06 the host traps a hole by itself, 0.34 eV from the band's edge, so a further one that a defect holds no more than 0.05 eV deeper isn't counted."]}, "run_times": ["search of many r²SCAN relaxations, four at a time, in the small cell, 15 runs (96 atoms): 1,540 to 5,873 s each on 16 vCPUs (AMD EPYC, Intel Xeon).", "r²SCAN relaxation, in the main cell, 88 runs: 79 to 493 s each on 8 vCPUs (AMD EPYC, Intel Xeon).", "HSE06 band edges, in the primitive cell (12 atoms): 27 s on 32 vCPUs (AMD EPYC).", "r²SCAN band edges, in the primitive cell, 2 runs (12 atoms): 9 to 48 s each on 32 vCPUs (AMD EPYC).", "HSE06 relaxation, in the main cell, 80 runs: 7 to 42 s each on one H100.", "HSE06 relaxation, in the main cell, which ended unfinished: 39 s on one H100.", "r²SCAN relaxation, in the large cell: 78 s on 32 vCPUs (AMD EPYC).", "r²SCAN relaxation, in the large cell, 5 runs: 8 to 17 s each on one H100.", "PBE0 relaxation, in the main cell, 6 runs: 6 to 11 s each on one H100.", "PBE0 band edges, in the primitive cell (12 atoms): 24 s on 32 vCPUs (AMD EPYC)."]}